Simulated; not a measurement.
{"formula": "SbAs", "space_group": "R3m", "property": "Mössbauer parameters", "of": {"nucleus": "121Sb"}, "method": {"name": "r²SCAN+rVV10", "program": "dft", "known_error": "In our tests its isomer shifts missed 16 measured ones by 0.5 mm/s on average, and its quadrupole couplings missed 83 measured ones of various elements, three of them Sb's, by 10% in the median."}, "notes": ["The parameters are for atoms at rest. Velocities are for the γ ray of 37.13 keV. The coupling is eQVzz, for the ground level's tabulated quadrupole moment Q of −543 mb (Stone, IAEA, INDC(NDS)-0833, 2021).", "The isomer shift is against InSb, from the density at the nucleus by a straight line that is fitted to the measured shifts of 16 sites. In our tests that line put InSb itself at +0.47 mm/s, and not at zero. How well it ranks similar crystals hasn't been tested.", "Spin–orbit coupling is left out, which can move the gradients at and beside Sb. In our tests it moved some heavy elements' by next to nothing, and Bi's in Bi₂Se₃ by over half."], "values": {"sites": {"Sb": {"isomer_shift_mm_per_s": -3.36, "quadrupole_coupling_mm_per_s": 4.11, "Vzz_1e21_V_per_m2": -9.37, "asymmetry": 0, "Vzz_axis": "along c"}}}, "structure": {"cell": {"a": 4.056, "c": 10.891}, "sites": [["Sb", "3a", 0, 0, 0], ["As", "3a", 0, 0, 0.461]], "relaxed_in": "r²SCAN+rVV10", "starting_structure": "a calculated one from the Materials Project"}, "ground_state": {"method": "r²SCAN+rVV10", "program": "dft", "energy_above_hull_meV_per_atom": 0, "magnetic_order": "none"}, "notes_on_the_results": {"notes": ["By Löwdin's projections, Sb's valence shell holds 1.79 s and 2.91 p electrons, of which the p orbital along the axis of Vzz holds 1.05 electrons, and the two across it 0.93 each on average. These counts move charge from anions to cations, so they compare only between sites with like neighbours, and to about 0.03 electron. In our tests an imbalance of under 0.2 electron followed the gradient poorly. In a few test crystals an s electron was worth about −19 mm/s of shift, and a p electron +1."]}, "run_times": {"this_property": ["r²SCAN+rVV10 single point with electric field gradients (2 atoms, 21,296 k-points): 10 s on 16 vCPUs (AMD EPYC).", "r²SCAN+rVV10 single point with electric field gradients (2 atoms, 20×20×20 k-mesh): 34 s on 4 vCPUs (AMD EPYC).", "r²SCAN+rVV10 single point (2 atoms, 16×16×16 k-mesh): 29 s on 4 vCPUs (AMD EPYC).", "Together these used 6.9 vCPU-minutes."]}}